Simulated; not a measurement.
{"property": "adsorption energy", "adsorbate": "EtNH2", "adsorbate_name": "ethylamine", "adsorbate_formula": "C2H7N", "surface": "bare RuAl(110)", "series": ["Adsorption of ammonia and the primary amines, RNH2, on bare RuAl(110), changing the group R", "Adsorption of ethyl compounds, EtX, on bare RuAl(110), changing the head group X", "Adsorption of EtNH2 on bare silicides and aluminides, changing the compound"], "definition": "The energy of the slab with one adsorbate, less those of the relaxed clean slab and the free adsorbate, so that a negative one means binding. It has no zero-point, thermal or spin–orbit term.", "method": "Plane-wave PAW DFT, with a dipole correction and Gaussian smearing of 0.2 eV, extrapolated to none. r²SCAN+rVV10 relaxed the slabs at a cutoff of 570 eV with a shifted 2×2 mesh, and their energies are single points with a Γ-centred 3×3 mesh. rev-vdW-DF2 and vdW-DF2 each relaxed the lowest structure and its references again, with no search of its own (so a looser form may be lower in it) and with the slab scaled to its own lattice, at 510 eV (570 for vdW-DF2). The free adsorbate is in a box, at Γ with 0.01 eV of smearing, relaxed from a conformer that the learned potential OrbMol chose. The DFT code's cutoffs are the middle of a smooth edge, and its single points have its search for lower electronic states. The slab's runs have no spin, though r²SCAN+rVV10 would lower the clean one's free energy at this smearing by 0.04 eV by making it magnetic, which is probably an artefact.", "slab": "The slab was cut from the bulk crystal, with 4 atomic layers. The lowest 2 are held at the bulk's places. Its cell has 32 Ru and 32 Al, and one adsorbate on one side, which is 1.00 per nm².", "search": "The learned potential PET-MAD with D3 and another learned potential proposed poses from 240 starts and 48 further moves. DFT took a few steps in 10 trials, and went on to relax 4. The search was for the whole molecule, and didn't look for its reactions, whose products may lie much lower. Starts were put in contact, so a barrier may lie between the gas and a structure here.", "known_errors": "Against 16 measured energies of NH₃ and small organic molecules on Cu, Ag, Au and Pt, r²SCAN+rVV10 failed our check. It missed them by 0.22 eV on average (31% of their mean), always binding too strongly, and changes between like cases by 0.22 eV (42%). The other methods' errors in the energies were 11% in rev-vdW-DF2, 34% in vdW-DF2 and 55% in RPBE (4 cases). Against the RPA on its own structures, on Cu, Ru, Mo and TiN, r²SCAN+rVV10 bound molecules more strongly by 0.42 eV on average (44%, in 38 cases), and atoms and radicals by 0.45 eV (12%, in 17). rev-vdW-DF2 did so by 21% and 13%. In 70 random cases, two searches that were at least as thorough as this one differed by over 0.05 eV in five (by up to 1.2 eV, or about 50%), and in a sixth only one of them found a minimum with the molecule whole. So a lower structure is missed in a few per cent or more. In 25 cases, 1.3 to 2 times the area moved the energy by 0.02 eV on average (1%), and 0.19 at most. On ten metallic faces two more held layers moved CO's and O's energies by 0.06 eV on average (2%), and by 0.13 at most.", "adsorption_energy_eV": {"r²SCAN+rVV10": -1.48, "rev-vdW-DF2": -1.35, "vdW-DF2": -0.97}, "agreement": "The 3 functionals agree on the sign. They span 0.51 eV, or 34% of r²SCAN+rVV10's value.", "log10_of_the_desorption_rate_per_s": {"about": "Only an estimate, which takes the binding energy for the barrier. Its prefactor of 1e16 per second is assumed, and could be off by two or three powers of ten. Each 0.1 eV of error in the energy is about another, and r²SCAN+rVV10 mostly binds too strongly, so the true rate is probably higher, and may lie outside the range. A reaction may come first.", "150 °C": {"r²SCAN+rVV10": -2, "range_over_the_functionals": [-2, 4]}, "300 °C": {"r²SCAN+rVV10": 3, "range_over_the_functionals": [3, 7]}}, "in_r²SCAN+rVV10": {"geometry": {"about": "A bond here is a distance within 0.4 Å of the sum of two covalent radii, or 0.3 Å with H.", "binding": "Its N is bonded to 1 Ru of the surface.", "bonds_to_the_surface": {"adsorbate N (which had bonds to 1 C and 2 H) to surface Ru": {"ang": [2.23], "bond_index_ICOBI": [0.32]}}, "height_of_its_lowest_N_over_the_outermost_Al_and_Ru_ang": 2.38, "its_most_changed_bonds_free_and_adsorbed_ang": {"C–H": [[1.09, 1.11], [1.101, 1.096], [1.093, 1.092], [1.091, 1.09]], "C–N": [[1.464, 1.482]]}, "angles_free_and_adsorbed_deg": {"at its bonded N": [[106.4, 109.8, 110.5], [105.8, 109.0, 109.4]]}, "largest_move_in_the_slab_but_for_H_ang": {"Ru": 0.15}, "shortest_distance_to_its_periodic_images_ang": 7.34}, "parts_of_the_energy_eV": {"straining_the_slab": 0.08, "straining_the_adsorbate": 0.04, "joining_the_two_in_those_shapes": -1.6}, "rVV10's_term_within_the_whole_eV": -0.32, "bader_charges_e": {"net_on_the_adsorbate's_atoms": 0.11, "at_its_closest_bonds_before_and_after": {"adsorbate N (which had bonds to 1 C and 2 H)": [-1.04, -1.05], "surface Ru": [-1.84, -1.56]}}, "dipole_of_the_free_adsorbate_debye": 1.26, "work_function_clean_and_covered_eV": [4.82, 3.7], "d_band_centre_of_the_clean_site_from_the_fermi_level_eV": {"Ru": -0.92}, "other_relaxed_structures": [{"binding": "Its N is bonded to 1 Ru of the surface.", "closest_bonds": ["adsorbate N (which had bonds to 1 C and 2 H) to surface Ru, 2.22 Å"], "energy_from_the_same_zero_eV": -1.41}, {"binding": "Its N is bonded to 1 Al of the surface; 1 of its H is bonded to 1 Ru of the surface.", "closest_bonds": ["adsorbate N (which had bonds to 1 C and 2 H) to surface Al, 2.14 Å", "adsorbate H (which had bonds to 1 C) to surface Ru, 2.06 Å"], "energy_from_the_same_zero_eV": -1.01}], "structure": {"about": "In Å, from the slab's nearest atom, with z along the outward normal.", "cell_ang": [[11.907, 0.0, 0.0], [-5.954, 8.42, 0.0], [0.0, 0.0, 27.0]], "adsorbate": ["C -0.63 -0.06 3.14", "C -2.00 -0.68 3.23", "N -2.99 0.03 2.38", "H -0.64 1.01 3.36", "H 0.06 -0.56 3.83", "H -0.19 -0.19 2.12", "H -1.98 -1.72 2.91", "H -2.34 -0.65 4.27", "H -3.01 1.01 2.63", "H -3.92 -0.33 2.58"], "nearest_atoms_of_the_slab": ["Ru 0.00 0.00 0.00", "Ru -2.97 0.00 0.14", "Al -1.50 -2.11 -0.04", "Al -4.48 -2.08 -0.03", "Al -4.48 2.10 -0.02", "Al -1.50 2.12 -0.04", "Al 1.48 -2.10 -0.01", "Ru -6.00 0.01 -0.03", "Al 1.48 2.11 -0.01", "Ru 2.98 0.00 0.01"]}}, "as_the_other_functionals_relaxed_it": {"rev-vdW-DF2": {"lattice_longer_by_percent": 0.5, "bond_from_its_N_to_Ru_ang": 2.25}, "vdW-DF2": {"lattice_longer_by_percent": 2.7, "bond_from_its_N_to_Ru_ang": 2.36}}, "orbital_levels_from_the_vacuum_eV": {"about": "An empty level within 1.2 eV of the vacuum is left out.", "r²SCAN+rVV10": {"free_adsorbate": {"highest_filled": -5.68}}}, "runs_below": "They are those on the slab with its adsorbate, and any that ran out of memory. The references' had like inputs, and are left out with their warnings. The first steps were stopped after six on purpose, which the DFT code can call a failure.", "run_times": ["relaxations with a learned potential, and not DFT (74 atoms): 25 s on one shared H100.", "search for poses with the learned potential PET-MAD-S 1.6.0 and D3 (74 atoms): 735 s on 16 vCPUs (AMD EPYC).", "r²SCAN+rVV10 first steps from several poses in the DFT code, 3 runs (74 atoms): 289 to 870 s each on 8 vCPUs (AMD EPYC, Intel Xeon).", "r²SCAN+rVV10 relaxation, 2 runs (74 atoms): 115 to 127 s each on 8 vCPUs (AMD EPYC, Intel Xeon).", "r²SCAN+rVV10 single point, 3 runs (74 atoms): 229 to 384 s each on 8 vCPUs (AMD EPYC).", "rev-vdW-DF2 relaxation (74 atoms): 110 s on 8 vCPUs (AMD EPYC).", "rev-vdW-DF2 single point (74 atoms): 330 s on 8 vCPUs (Intel Xeon).", "vdW-DF2 relaxation (74 atoms): 376 s on 8 vCPUs (AMD EPYC).", "vdW-DF2 single point (74 atoms): 86 s on 8 vCPUs (AMD EPYC)."]}